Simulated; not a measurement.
{"formula": "VRhPtZn", "space_group": "P4mm", "property": "relaxed structure and formation energy", "method": {"name": "r²SCAN", "program": "our DFT code", "known_error": "On magnetic metals in our tests, it missed measured formation enthalpies by 0.08 eV per atom and volumes by 2% on average. Its competing phases and elements may have used any of our builds. Put on one zero, their energies agreed within 0.13 meV per atom in nine of ten, but about one magnetic run in fifty ended in another state."}, "notes": ["A learned potential took the relaxation's first steps, and DFT finished it. No distortion of lower symmetry was looked for, except any that an order of spins or orbitals brings, so the crystal may be unstable against one.", "The values with spin–orbit coupling rest on a further run, with no atom moved and the spins started along c. All the others leave it out. In our tests on six compounds, our DFT code and VASP differed by 0.01 eV per atom on average in the coupling's effect on the formation energy.", "The hull is built from a list of measured and predicted phases of these elements, in the same method. Most of those were relaxed by a learned potential and then loosely by DFT, which in a few left the potential's cell as it was.", "In our tests the cohesive energies of 22 transition metals missed by 0.4 eV per atom on average, and a compound carries its elements' errors in proportion.", "The states at the Fermi level are averaged over about 0.1 eV.", "The formation energy is relative to bcc V, fcc Rh, fcc Pt and hcp Zn.", "Our list of phases has no other structure of this formula, so none was compared.", "r²SCAN can give a metal moments that are too large, or that the real one lacks, and can choose the wrong order."], "values": {"formation_energy_eV_per_atom": -0.566, "energy_above_hull_meV_per_atom": 34, "cohesive_energy_eV_per_atom": 4.88, "band_gap_eV": 0.0, "states_at_fermi_level_per_eV_per_atom": 0.39, "unenhanced_sommerfeld_coefficient_mJ_per_K2_per_mol_of_atoms": 0.91, "density_g_per_cm3": 12.41, "volume_Å3_per_atom": 13.85, "magnetic_order": "antiferromagnetic", "kind_of_order_is_decided_in_this_method": true, "net_moment_μB_per_formula_unit": 0.0, "formation_energy_with_spin_orbit_eV_per_atom": -0.555, "band_gap_with_spin_orbit_eV": 0.0, "states_at_fermi_level_with_spin_orbit_per_eV_per_atom": 0.38, "dimensions_of_bonding": 3, "is_polar": true, "nearest_neighbours_Å": {"V–Rh": 2.57, "Rh–Zn": 2.65, "Pt–Zn": 2.69}, "neighbours": {"V": "4 Rh at 2.57 Å, 4 Pt at 2.70 Å and 4 V at 2.81 Å [cuboctahedron]", "Rh": "4 V at 2.57 Å, 4 Zn at 2.65 Å and 4 Rh at 2.81 Å [cuboctahedron]", "Pt": "4 Zn at 2.69 Å, 4 V at 2.70 Å and 4 Pt at 2.81 Å [cuboctahedron]", "Zn": "4 Rh at 2.65 Å, 4 Pt at 2.69 Å and 4 Zn at 2.81 Å [cuboctahedron]"}, "shortest_distances_of_other_pairs_Å": {"V–Zn": 3.38, "Rh–Pt": 3.47}, "lowest_mixture_of_other_formulas": [{"formula": "VRh3Zn2", "space_group": "Cmmm", "share_of_atoms": 0.5, "formation_energy_eV_per_atom": -0.531, "structure_is_by_analogy": true}, {"formula": "VPt2Zn", "space_group": "P4/mmm", "share_of_atoms": 0.333, "formation_energy_eV_per_atom": -0.662, "structure_is_from": "Alexandria"}, {"formula": "VPt", "space_group": "Pmma", "share_of_atoms": 0.167, "formation_energy_eV_per_atom": -0.678, "structure_is_from": "the Materials Project"}], "energy_above_that_mixture_meV_per_atom": 34}, "structure": {"cell": {"a": 2.807, "c": 7.033}, "sites": [["V", "1a", 0, 0, 0], ["Rh", "1b", 0.5, 0.5, 0.2319], ["Pt", "1b", 0.5, 0.5, 0.7392], ["Zn", "1a", 0, 0, 0.4806]], "relaxed_in": "r²SCAN", "before_relaxation": {"source": "a calculated one from the Alexandria database", "space_group": "P4mm", "cell": {"a": 2.798, "c": 7.224}, "sites": [["V", "1a", 0, 0, 0], ["Rh", "1b", 0.5, 0.5, 0.2355], ["Pt", "1b", 0.5, 0.5, 0.7452], ["Zn", "1a", 0, 0, 0.4847]]}}, "run_times": {"relaxation_and_ground_state": ["The learned potential PET-OMat, first guess at the structure, which DFT may not use (4 atoms): 9 s on 4 vCPUs (AMD EPYC).", "Our DFT code, r²SCAN single point, 10 runs: from 7 s (4 atoms, 768 k-points, spin-polarised, light settings) to 42 s (8 atoms, 400 k-points, spin-polarised, light settings) on 4 vCPUs (AMD EPYC), summing to 2.6 min.", "Our DFT code, r²SCAN single point, 6 runs (spin-polarised): from 14 s (8 atoms, 2,304 k-points) to 61 s (16 atoms, 1,152 k-points) on 16 vCPUs (AMD EPYC), summing to 3.1 min.", "Our DFT code, r²SCAN relaxation (4 atoms, 726 k-points, spin-polarised, 6 steps): 28 s on 4 vCPUs (AMD EPYC).", "Our DFT code, r²SCAN relaxation, 5 runs (spin-polarised): from 23 s (4 atoms, 3,888 k-points, 5 steps) to 1.8 min (16 atoms, 1,152 k-points, 6 steps) on 16 vCPUs (AMD EPYC), summing to 4.3 min.", "Our DFT code, r²SCAN single point (8 atoms, 384 k-points, spin-polarised, light settings): 2.4 min on 4 vCPUs (AMD EPYC).", "Our DFT code, r²SCAN single point with band energies (8 atoms, 2,304 k-points, bands at 213 k-points, spin-polarised): 23 s on 16 vCPUs (AMD EPYC).", "Our DFT code, r²SCAN single point with density of states (8 atoms, 162 k-points, 1,296-point k-mesh for the density of states, spin-polarised): 13 s on 16 vCPUs (AMD EPYC).", "Our DFT code, r²SCAN+SOC single point with density of states (8 atoms, 162 k-points, 1,296-point k-mesh for the density of states): 25 s on 16 vCPUs (AMD EPYC).", "Together these used 2.6 vCPU-hours."]}}